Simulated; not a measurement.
{"formula": "BaZrGeO5", "space_group": "C2/c", "property": "effective masses", "method": {"name": "r²SCAN without spin–orbit coupling or phonons, as the bare bands' conductivity masses, averaged over each edge's carriers at 300 K", "program": "The DFT code and BoltzTraP2 26.3.1", "known_error": "In our tests against HSE06 with spin–orbit coupling, r²SCAN's mean masses were 8% off for the electrons of 12 semiconductors and 13% off for the holes of nine, which were mostly too light."}, "notes": ["A carrier's mass is the harmonic mean over directions.", "The distance to the next band is the least at one k-point, among the states within 0.1 eV of the edge.", "Coordinates of k are in the reciprocal axes of the conventional cell.", "The remaining notes are on the crystal's structure and ground state.", "The gap in r²SCAN is typically 20 to 30% too narrow, by our tests."], "structure": {"cell": {"a": 7.156, "b": 9.597, "c": 7.636, "beta": 113.46}, "sites": [["Ba", "4e", 0, 0.332, 0.25], ["Zr", "4a", 0, 0, 0], ["Ge", "4e", 0, 0.687, 0.25], ["O", "4e", 0, 0.0661, 0.25], ["O", "8f", 0.0914, 0.207, 0.6117], ["O", "8f", 0.1903, 0.425, 0.9054]], "relaxed_in": "r²SCAN", "starting_structure": "a calculated one from the Alexandria database"}, "values": {"electron_mass_mₑ": 0.62, "electron_masses_by_direction_mₑ": {"along b": 0.56, "at 4° from [101]": 0.58, "along [10−1]": 0.74}, "electron_density_of_states_mass_mₑ": 0.6, "effective_density_of_conduction_states_at_300_K_per_cm3": 1.2e+19, "conduction_bottom_at": "Γ", "distance_to_the_next_conduction_band_eV": 0.86, "hole_mass_mₑ": 1.4, "hole_masses_by_direction_mₑ": {"along c": 0.48, "normal to the bc plane": 25, "along b": 46}, "hole_density_of_states_mass_mₑ": 8.7, "effective_density_of_valence_states_at_300_K_per_cm3": 6.4e+20, "valence_top_at": "zone-boundary point k = (0.5, 0.5, 0)", "distance_to_the_next_valence_band_eV": 0.0}, "ground_state": {"method": "r²SCAN", "program": "dft", "energy_above_hull_meV_per_atom": 13, "magnetic_order": "none"}, "notes_on_the_results": {"notes": ["The valence band comes within 0.02 eV of its top at Γ too."]}, "run_times": {"this_property": ["r²SCAN single point with band energies, 5 runs (16 atoms, 45 k-points): from 12 s (bands at 72 k-points) to 31 s (bands at 320 k-points) on 16 vCPUs (AMD EPYC), summing to 1.7 min.", "BoltzTraP2, band interpolation and Boltzmann transport (16 atoms, 6 bands, 580 irreducible k-points): 9 s on 4 vCPUs (AMD EPYC).", "Together these used 27 vCPU-minutes."]}}